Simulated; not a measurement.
{"formula": "PrPm5N6", "space_group": "C2/m", "property": "electric field gradients and quadrupole couplings", "method": {"name": "r²SCAN", "program": "our DFT code", "known_error": "In our tests on 74 crystals, 83 quadrupole couplings of various elements lay typically 10% from the measured ones, and within 25% four times in five, though small ones can be far off."}, "notes": ["The gradients are for atoms at rest. Vzz is the tensor's principal value of largest size. A coupling is the size of eQVzz/h, for the isotope's tabulated quadrupole moment Q (Stone, IAEA, INDC(NDS)-0833, 2021). A site's number counts its element's sites in the structure's order.", "Any hyperfine field from the 4f moments of Pr and Pm is left out.", "The remaining notes are on the crystal's structure and ground state.", "Pr and Pm are calculated as trivalent, with their 4f electrons held in the core, so those moments and levels are left out. Their PAW files are pslibrary's, regenerated with an added f projector that was set by agreement with VASP."], "caution": "Some of these results are doubtful; see the notes after them.", "structure": {"cell": {"a": 6.272, "b": 10.865, "c": 6.271, "beta": 109.45}, "sites": [["Pr", "2a", 0, 0, 0], ["Pm", "2d", 0, 0.5, 0.5], ["Pm", "4g", 0, 0.3335, 0], ["Pm", "4h", 0, 0.1673, 0.5], ["N", "4i", 0.253, 0, 0.7487], ["N", "8j", 0.2477, 0.3317, 0.7482]], "relaxed_in": "r²SCAN", "starting_structure": "a calculated one from the Alexandria database"}, "values": {"sites": {"Pr": {"Vzz_1e21_V_per_m2": null}, "Pm1": {"Vzz_1e21_V_per_m2": null}, "Pm2": {"Vzz_1e21_V_per_m2": null}, "Pm3": {"Vzz_1e21_V_per_m2": null}, "N1": {"Vzz_1e21_V_per_m2": -0.24, "asymmetry": 0.61, "Vzz_axis": "along its bonds to Pm and Pr", "isotope": "14N", "quadrupole_coupling_size_MHz": 0.118, "highest_NQR_line_MHz": 0.106}, "N2": {"Vzz_1e21_V_per_m2": -0.24, "asymmetry": 0.36, "Vzz_axis": "along its bonds to Pm and Pr", "isotope": "14N", "quadrupole_coupling_size_MHz": 0.117, "highest_NQR_line_MHz": 0.098}}}, "ground_state": {"method": "r²SCAN", "program": "our DFT code", "energy_above_hull_meV_per_atom": 2, "magnetic_order_without_4f_moments": "none"}, "notes_on_the_results": {"notes": ["In 10²¹ V/m², Vzz comes out as −0.3 (asymmetry 0.90) at Pr, −2.69 (asymmetry 0.74) at Pm1, −0.89 (asymmetry 0.02) at Pm2 and +1.36 (asymmetry 0.34) at Pm3. That isn't given as a value, since the 4f electrons are frozen as a round shell, which leaves out their own gradient.", "By Löwdin's projections, N1's p orbital along the axis of Vzz holds 1.41 electrons, and the two across it 1.40 each on average; N2's p orbital along the axis of Vzz holds 1.41 electrons, and the two across it 1.40 each on average. These counts move charge from anions to cations, so they compare only between sites with like neighbours, and to about 0.03 electron. In our tests an imbalance of under 0.2 electron followed the gradient poorly.", "Where the asymmetry is near 1, Vzz's sign and axis say little.", "The remaining notes are on the crystal's structure and ground state.", "In r²SCAN, a gap as narrow as this crystal's is often half the real one, or less."]}, "run_times": {"this_property": ["Our DFT code, r²SCAN single point with electric field gradients (12 atoms, 192 k-points): 23 s on 4 vCPUs (Intel Xeon).", "Our DFT code, r²SCAN single point (12 atoms, 192 k-points): 27 s on 4 vCPUs (Intel Xeon).", "Together these used 3.3 vCPU-minutes."]}}